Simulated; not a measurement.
{"formula": "BaCa2Zn", "space_group": "I4/mmm", "property": "orbital make-up of the electronic states", "method": {"name": "r²SCAN, with Löwdin's projections of the states", "program": "our DFT code", "known_error": "In our tests on 61 crystals, our DFT code and VASP agreed within 0.05 eV on a centre and 1 point on a share nine times in ten, but another choice of orbitals often changes a share by 10 to 60% of itself, and typically moves a centre by 0.1 eV, or by 0.3 for an early metal's d and 0.7 for a metal's p."}, "notes": ["Our DFT code projects the states on free atoms' orbitals, made orthogonal by Löwdin's method, and our own script averages over energy, so counts and shares are approximate.", "A shell's centre is the mean energy of the middle 80% of its filled states, over all its element's atoms, and its marks are the means around their 10% and 90% points. Its count includes its share of the bonds, so a formally empty shell has one too.", "In our tests against measurement (in arXiv:1505.05245 and arXiv:2007.11150), r²SCAN put the d states of Zn and Cd 1.6 to 3.2 eV too high.", "Energies are from the Fermi level, and states are counted down to −17 eV. A shell may have gaps between its marks, so its centre is a mean and needn't be a level. Weight in a distant band can pull a mark far out, and the centre too.", "Densities of states are of both spins, and are converged to about 5%, except beside narrow peaks and in dips. Those at the Fermi level are averaged over about 0.1 eV, so beside a steep edge they take in its tail.", "The rest of the states lies in shells that aren't named, such as most elements' outer s, or in no orbital, as between the atoms. Most metals' empty p shells aren't projected on, so their neighbours' counts and shares take in part of that weight.", "The empty d shells of Ba and Ca are projected on for the shares, and not for the counts.", "The d shells of Ba and Ca are wide enough to take in part of the neighbours' states, so their weight at the Fermi level can be too high.", "These states are calculated without spin–orbit coupling, which would split Ba 5p."], "values": {"filled_shells": {"Ba 5p": {"electrons_per_atom": 6.0, "centre_eV": -13.91, "lower_mark_eV": -14.0, "upper_mark_eV": -13.9}, "Zn 3d": {"electrons_per_atom": 10.0, "centre_eV": -7.13, "lower_mark_eV": -7.2, "upper_mark_eV": -7.1}}, "states_at_the_fermi_level_per_eV_per_atom": 0.85, "mean_states_per_eV_per_atom_in_ranges_from_the_fermi_level": {"−1.5 to 0 eV": 0.75, "−0.3 to 0 eV": 1.06, "0 to 0.3 eV": 0.81, "0 to 1.5 eV": 1.12}, "shares_at_the_fermi_level_percent": {"Ba 5d": 36, "Ca 3d": 34, "the rest": 30}, "states_at_the_fermi_level_per_eV_per_atom_of_its_element": {"Ba 5d": 1.22, "Ca 3d": 0.57, "Zn 3d": 0.006}}, "structure": {"cell": {"a": 5.538, "c": 19.958}, "sites": [["Ba", "4e", 0, 0, 0.1525], ["Ca", "4c", 0, 0.5, 0], ["Ca", "4e", 0, 0, 0.3389], ["Zn", "4d", 0, 0.5, 0.25]], "relaxed_in": "r²SCAN", "starting_structure": "a calculated one from the Alexandria database"}, "ground_state": {"method": "r²SCAN", "program": "our DFT code", "energy_above_hull_meV_per_atom": 40, "magnetic_order": "none"}, "notes_on_the_results": {"notes": ["Within 1.5 eV of the Fermi level the density of states, per eV and atom and averaged over about 0.1 eV, is highest (1.62) at +1.30 eV. Within 1.5 eV of the Fermi level it is lowest (0.39) at −1.30 eV."]}, "run_times": {"this_property": ["Our DFT code, r²SCAN single point with density of states, 2 runs (8 atoms, 7×7×7 k-mesh, 12×12×12 k-mesh for the density of states): 35 to 40 s each on 16 vCPUs (Intel Xeon).", "Of these, the runs added for the analysis of the shells (methods run: r²SCAN) used 11 vCPU-minutes.", "Of these, the runs added for the analysis of the Fermi level (methods run: r²SCAN) used 9.3 vCPU-minutes.", "A calculation may also rest on runs that weren't added for it."]}}